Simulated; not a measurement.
{"formula": "MgMn2O(PO4)2", "space_group": "Pnma", "property": "Bader charges", "method": {"name": "r²SCAN+U (U = 1.7 eV on Mn), with Bader's analysis of the density", "program": "our DFT code", "known_error": "In our tests on over 100 crystals, our DFT code's and VASP's mean charges of an element differed by 0.01 e in the median, and by about 0.3 e at most, in perchlorates, where our DFT code's match a calculation with all the electrons."}, "notes": ["Sites are numbered by element in the order of the structure's list, and are given only where an element's atoms differ by 0.05 e or more.", "A Bader charge is not an oxidation state: in a salt it's usually smaller, and in an alloy it also counts how the atoms share the space.", "Our own script averages the atoms' charges, and gives any maximum of the density on a bond between two like atoms of a non-metal or metalloid to those atoms.", "The remaining notes are on the crystal's structure and ground state.", "In our tests on oxides, the gap in r²SCAN with a U missed measured ones by 0.5 eV on average, and was about as often too wide as too narrow.", "r²SCAN+U can choose the wrong magnetic order, or give one to a crystal that really has none."], "caution": "The crystal's structure or ground state is in some doubt; see the notes after the results.", "values": {"mean_charges_e": {"Mg": 1.8, "Mn": 1.91, "P": 3.88, "O": -1.49}, "charges_of_unlike_sites_e": {"O1": -1.5, "O2": -1.17, "O3": -1.59, "O4": -1.42, "O5": -1.54, "O6": -1.52, "O7": -1.56}, "mean_basin_volumes_Å3": {"Mg": 5.7, "Mn": 8.1, "P": 2.7, "O": 14.7}}, "structure": {"cell": {"a": 14.216, "b": 6.166, "c": 7.303}, "sites": [["Mg", "4c", 0.2248, 0.25, 0.1404], ["Mn", "4a", 0, 0, 0], ["Mn", "4c", 0.1173, 0.25, 0.6446], ["P", "4c", 0.3033, 0.25, 0.5854], ["P", "4c", 0.4277, 0.25, 0.1186], ["O", "4c", -0.0008, 0.25, 0.5331], ["O", "4c", 0.0452, 0.25, 0.8795], ["O", "4c", 0.2408, 0.25, 0.4149], ["O", "4c", 0.2362, 0.25, 0.756], ["O", "4c", 0.4764, 0.25, 0.3059], ["O", "8d", 0.1419, 0.5596, 0.6044], ["O", "8d", 0.1391, 0.5377, 0.0976]], "relaxed_in": "r²SCAN+U (U = 1.7 eV on Mn)", "starting_structure": "a calculated one from the Materials Project"}, "ground_state": {"method": "r²SCAN+U", "program": "our DFT code", "energy_above_hull_meV_per_atom": 47, "magnetic_order": "ferromagnetic", "kind_of_order_is_decided_in_this_method": false}, "notes_on_the_results": {"notes": ["The remaining notes are on the crystal's structure and ground state.", "The magnetic order is undecided, since the lowest states are too close to rank with confidence."]}, "run_times": {"this_property": ["Our DFT code, r²SCAN+U single point with Bader charges (56 atoms, 64 k-points, spin-polarised): 2.5 min on 16 vCPUs (Intel Xeon)."]}}